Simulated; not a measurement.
{"formula": "La2ZrS5", "space_group": "Pnma", "property": "relaxed structure and ground state", "method": {"name": "PBEsol", "program": "VASP 6.6.1", "in_general": "The crystal is relaxed with density functional theory in VASP, a plane-wave PAW code, using PBEsol, a GGA functional, with spin. DFT starts from a learned potential's guess (PET-MAD or PET-OMat) where that lies near the starting structure, and from the starting structure too where the guess goes far. A few collinear magnetic orders are tried wherever a moment survives, and the relaxation keeps the starting symmetry unless such an order lowers it. All this is at 0 K, for perfectly ordered crystals, without zero-point energy, spin–orbit coupling, a Hubbard U or long-range dispersion forces. VASP gives the energies, forces and stresses, and our own optimiser moves the atoms and the cell, with the stress corrected for the finite cutoff."}, "structure": {"cell": {"a": 11.29, "b": 8.19, "c": 7.303}, "sites": [["La", "8d", 0.1703, 0.002, 0.0645], ["Zr", "4c", 0.0114, 0.25, 0.5736], ["S", "4c", 0.0044, 0.25, 0.9423], ["S", "4c", 0.1957, 0.25, 0.3625], ["S", "4c", 0.2902, 0.25, 0.8442], ["S", "8d", 0.0704, 0.5361, 0.6812]], "relaxed_in": "PBEsol", "starting_structure": "a measured one from the Crystallography Open Database", "before_relaxation": {"space_group": "Pnma", "cell": {"a": 11.478, "b": 8.201, "c": 7.38}, "sites": [["La", "8d", 0.1712, 0.0018, 0.0584], ["Zr", "4c", 0.01, 0.25, 0.5709], ["S", "4c", 0.0044, 0.25, 0.9423], ["S", "4c", 0.1931, 0.25, 0.3594], ["S", "4c", 0.2915, 0.25, 0.84], ["S", "8d", 0.0736, 0.5347, 0.6777]]}}, "values": {"volume_Å3_per_atom": 21.1, "density_g_per_cm3": 5.21, "formation_energy_eV_per_atom": -2.066, "band_gap_eV": 0.99, "least_direct_gap_eV": 0.99, "magnetic_order": "none"}, "measured": ["Measured at 100 K: a = 11.478 Å, b = 8.201 Å and c = 7.380 Å (Raw and Ibers, Acta Crystallographica E, 2011; COD 2232987). The relaxed volume is 2.8% smaller. In the measured cell, the relaxed fractional coordinates put every atom within 0.05 Å of its measured place."], "notes_on_the_results": {"notes": ["Relaxed La₂ZrS₅: space group Pnma, 32 atoms in the primitive cell, 21.10 Å³ per atom, 5.21 g/cm³", "Neighbours: La has 9 S at 2.86 to 3.30 Å. Zr has 7 S at 2.56 to 2.72 Å. S1 has 1 Zr at 2.69 Å and 4 La (2 at 2.86 and 2 at 2.90 Å). S2 has 1 Zr at 2.59 Å and 4 La (2 at 2.95 and 2 at 2.99 Å). S3 has 1 Zr at 2.57 Å and 4 La (2 at 2.92 and 2 at 2.94 Å). S4 has 2 Zr at 2.56 and 2.72 Å (107° apart) and 3 La (1 at 3.03, 1 at 3.06 and 1 at 3.30 Å). The shortest La–Zr distance is 3.93 Å and La–La 3.96 Å.", "Formation energy: −2.066 eV per atom, from double hcp La (space group P6_3/mmc), hcp Zr (space group P6_3/mmc) and orthorhombic S₈ (space group Fddd).", "Magnetism: no moments survive from a start with parallel spins.", "Band gap (PBEsol): 0.99 eV, direct, at Γ."]}, "run_times": {"this_calculation": ["The learned potential PET-MAD, first guess at the structure, which DFT may not use (32 atoms): 15 s on 4 vCPUs (AMD EPYC).", "VASP, PBEsol single point, 3 runs (32 atoms): from 4.2 min (32 k-points) to 7.7 min (8 k-points, spin-polarised, light settings) on 32 vCPUs, summing to 18 min.", "The learned potential PET-OMat, finite-difference Hessian to precondition DFT's relaxation (32 atoms): 11 s on 4 vCPUs (AMD EPYC).", "VASP, PBEsol relaxation (32 atoms, 18 k-points, 4 steps): 11 min on 32 vCPUs (AMD EPYC).", "VASP, PBEsol single point with band energies (32 atoms, 36 k-points, bands at 76 k-points): 34 min on 32 vCPUs (Intel Xeon).", "Together these used 34 vCPU-hours."]}}